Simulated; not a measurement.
{"formula": "YAg2Ga", "space_group": "P6_3/mmc", "property": "electric field gradients and quadrupole couplings", "method": {"name": "r²SCAN", "program": "dft", "known_error": "In our tests on 74 crystals, 83 quadrupole couplings of various elements lay typically 10% from the measured ones, and within 25% four times in five, though small ones can be far off."}, "notes": ["The gradients are for atoms at rest. Vzz is the tensor's principal value of largest size. A coupling is the size of eQVzz/h, for the isotope's tabulated quadrupole moment Q (Stone, IAEA, INDC(NDS)-0833, 2021)."], "caution": "Some of these results are doubtful; see the notes after them.", "structure": {"cell": {"a": 4.558, "c": 9.038}, "sites": [["Y", "2c", "1/3", "2/3", 0.25], ["Ag", "4f", "1/3", "2/3", 0.586], ["Ga", "2a", 0, 0, 0]], "relaxed_in": "r²SCAN", "starting_structure": "a guess, made by putting other elements into a known structure and scaling its cell"}, "values": {"sites": {"Y": {"Vzz_1e21_V_per_m2": -0.84, "asymmetry": 0.0}, "Ag": {"Vzz_1e21_V_per_m2": -0.31, "asymmetry": 0.0}, "Ga": {"Vzz_1e21_V_per_m2": 7.77, "asymmetry": 0.0, "Vzz_axis": "along c", "isotope": "69Ga", "quadrupole_coupling_size_MHz": 32.1, "highest_NQR_line_MHz": 16.1}}}, "ground_state": {"method": "r²SCAN", "program": "dft", "energy_above_hull_meV_per_atom": 103, "magnetic_order": "none"}, "notes_on_the_results": {"notes": ["By Löwdin's projections, Ga's p orbital along the axis of Vzz holds 0.82 electrons, and the two across it 0.99 each on average. These counts move charge from anions to cations, so they compare only between sites with like neighbours, and to about 0.03 electron. In our tests an imbalance of under 0.2 electron followed the gradient poorly.", "At Y and Ag, a coarser mesh of k-points may change the gradient by up to a quarter, or by 0.04 × 10²¹ V/m² where it is small."]}, "run_times": {"this_property": ["r²SCAN single point with electric field gradients (8 atoms, 2,916 k-points): 11 s on 16 vCPUs (AMD EPYC).", "r²SCAN single point with electric field gradients (8 atoms, 1,372 k-points): 17 s on 4 vCPUs (AMD EPYC).", "r²SCAN single point (8 atoms, 726 k-points): 18 s on 4 vCPUs (AMD EPYC).", "Together these used 5.3 vCPU-minutes."]}}